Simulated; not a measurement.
{"step": "the O vacancy + H₂ → 2 H on its cations", "site": "a vacancy of O", "place": "0.3 Å into the amorphous In₂O₃ from interface 2, amorphous In₂O₃ over amorphous HfO₂", "stack": "amorphous HfO₂ on amorphous In₂O₃", "series": ["the reactions of one O vacancy (at O182, a vacancy of O) in a stack of amorphous HfO₂ on amorphous In₂O₃, by the reagent", "the step the O vacancy + H₂ → 2 H on its cations, at the O vacancy of amorphous HfO₂ in a stack of amorphous HfO₂ on amorphous In₂O₃, by its depth at interface 2, amorphous In₂O₃ over amorphous HfO₂"], "model": "The clean cell has 250 atoms and is 11.0 × 11.0 Å in the plane. It repeats 14 Å of amorphous In₂O₃ and 12 Å of amorphous HfO₂, with no vacuum. The periodic stack has 14 Å of amorphous In₂O₃ and 12 Å of amorphous HfO₂, with two abrupt interfaces and no hydrogen. Both glasses were melted and quenched together, with walls to keep their cations from mixing, on the learned potential NEP89, and then annealed on the learned potential PET-MAD, while a restraint kept the layers from polarising along the normal. This one was chosen from 8 that r²SCAN relaxed, by their energies, gaps, built-in fields and odd coordinations. r²SCAN aged it by keeping whichever of 420 local disturbances lowered it without ordering the glass further, and relaxed its atoms and its period at a fixed area. It is one model of many possible local structures.", "method": "Plane-wave PAW DFT in our DFT code, with waves that fade out about a cutoff of 510 eV and end at 561, the one k-point (¼, ¼, ¼) and 0.01 eV of Gaussian smearing. A model of springs sketched routes for this step, with its possible partners and the sides from which they meet. PET-MAD and another learned potential followed those, and proposed 4 routes. The meta-GGA r²SCAN took a single point at each one's top, and relaxed the ends of each, with all atoms free in a fixed lattice. It ran a climbing-image nudged elastic band of five inner images on 2 of them, and the one with about the lowest top is given, with a preference for the named bonds and for low ends. The screened hybrid HSE06 then relaxed that route's ends and band again. The values in the double range-separated hybrid HISS are single points on HSE06's structures. The values in r²SCAN+rVV10 and the GGA RPBE are single points on r²SCAN's structures. The periodic images of each stage's fitted dipole are removed by this study's own model of layered dielectrics. Every functional's start, top and end were solved with a search for lower electronic states. This is one step at one site of one model, and another mechanism can be lower. The energies have no vibrations, tunnelling or temperature.", "known_errors": "Against 10 measured activation energies of H₂'s reaction with dangling bonds and of the H's loss, with zero-point terms, HSE06 was 0.35 eV off on average (16% of their size). That missed our marks, but beat predicting no change between like cases. The others' mean misses were: HISS 0.36 eV (17%), r²SCAN 0.39 eV (18%). At the Si and Ge of a channel, its barriers counted from H₂ in the gas were on average 0.33 eV too low (21%), and its energies to free an H atom 0.48 eV too high (18%). Some of the measured barriers count from H₂ dissolved in the oxide, which could move that first error by 0.1 eV (6%) either way. Those are all in Si, SiGe, SiC or SiO₂, and no other material's, passivant's or step's energy was checked. In 162 cases drawn at random, a wider search from another seed found a top over 0.1 eV lower in r²SCAN for 11, by up to 1.05 eV (65% of its barrier). In 124 cases, VASP's r²SCAN barrier on the same structures differed by 0.01 eV on average (0.9%). A site alone was relaxed once from the clean stack's structure, with no search for lower forms. ", "notes": ["In r²SCAN the program warned that an end may lie above its minimum, which would make the barrier from it too low.", "The two paths differ in whether In35–O101 and Hf159–H252 change, so some of the functionals' spread may come from that.", "In HSE06, HISS, r²SCAN, r²SCAN+rVV10 and RPBE the start has two electrons in the stack's own bands, or on atoms further from the site. Its energy then may depend on this thin cell, so no barrier or reaction energy uses it."], "conventions": "The reaction energy is the end's less the start's. Each is this route's own local minimum, with the reactants or the products side by side, and their lowest form can lie well under it. Atoms keep their numbers in the clean stack, but for added ones and the site's own H, which follow those, and z runs across the layers. Each near atom is given in one periodic image, so a bond may cross the cell's edge. An IAO charge is an atom's charge in our DFT code's intrinsic atomic orbitals.", "bonds_in_HSE06": {"broken": ["In33–O80", "In35–O101", "Hf152–H252", "H251–H252"], "formed": ["In14–O77", "In25–H252", "In32–O80", "In33–H252", "In37–O80", "Hf152–H251", "Hf159–H251"]}, "reverse_barrier_eV": {"HSE06": 0.89, "HISS": 1.16, "r²SCAN": 0.77, "r²SCAN+rVV10": 0.76, "RPBE": 0.49}, "eV over the neutral site alone and H₂ in the gas": {"top": {"HSE06": 1.16, "HISS": 1.15, "r²SCAN": 0.98, "r²SCAN+rVV10": 0.84, "RPBE": 1.49}, "end": {"HSE06": 0.28, "HISS": -0.01, "r²SCAN": 0.2, "r²SCAN+rVV10": 0.08, "RPBE": 1.0}}, "paths": {"HSE06": {"distance_along_it_angstrom": [0.0, 1.12, 2.08, 3.26, 4.29, 5.08, 5.7], "uncorrected_energy_eV": [0.0, 0.08, 0.22, 0.19, 0.53, -0.24, -0.36], "lengths_angstrom": {"In14–O77": [3.04, 3.07, 2.99, 2.95, 2.63, 2.57, 2.44], "In25–H251": [2.51, 2.46, 3.13, 3.2, 2.83, 2.89, 2.71], "In25–H252": [2.76, 2.72, 2.69, 2.53, 2.03, 1.87, 1.9], "In32–O80": [2.91, 2.62, 2.61, 2.22, 2.24, 2.31, 2.37], "In33–O80": [2.29, 3.17, 3.22, 3.3, 3.33, 3.37, 3.47], "In33–H252": [3.02, 3.03, 3.01, 2.8, 2.45, 1.98, 1.87], "In35–O101": [2.47, 2.4, 2.48, 2.54, 2.65, 2.7, 2.8], "In37–O80": [3.38, 2.48, 2.45, 2.19, 2.21, 2.21, 2.19], "Hf152–H251": [2.42, 2.45, 2.3, 2.25, 2.17, 2.07, 2.1], "Hf152–H252": [2.38, 2.37, 2.39, 2.37, 2.73, 3.18, 3.41], "Hf159–H251": [2.55, 2.52, 2.29, 2.32, 2.21, 2.1, 2.14], "H251–H252": [0.77, 0.77, 0.76, 0.78, 1.06, 1.92, 2.13]}}, "r²SCAN": {"distance_along_it_angstrom": [0.0, 1.29, 1.74, 3.01, 3.67, 4.92, 6.16], "uncorrected_energy_eV": [0.0, 0.14, 0.23, 0.05, 0.09, 0.61, -0.16], "lengths_angstrom": {"In14–O77": [3.08, 2.96, 2.92, 3.07, 3.02, 2.69, 2.46], "In25–H251": [2.5, 2.38, 2.3, 2.47, 2.66, 2.81, 2.68], "In25–H252": [2.76, 2.73, 2.78, 2.72, 2.77, 2.02, 1.89], "In32–O80": [2.73, 2.63, 2.63, 2.55, 2.52, 2.26, 2.35], "In33–O80": [2.33, 3.25, 3.28, 2.67, 3.18, 3.28, 3.45], "In33–H252": [2.98, 2.66, 2.53, 2.98, 2.89, 2.38, 1.85], "In37–O80": [3.26, 2.36, 2.34, 2.9, 2.45, 2.22, 2.19], "Hf152–H251": [2.42, 2.56, 2.63, 2.43, 2.38, 2.16, 2.09], "Hf152–H252": [2.38, 2.39, 2.31, 2.36, 2.38, 2.76, 3.43], "Hf159–H251": [2.54, 2.3, 2.24, 2.53, 2.41, 2.21, 2.14], "Hf159–H252": [2.46, 2.63, 2.83, 2.44, 2.55, 2.51, 2.99], "H251–H252": [0.77, 0.77, 0.87, 0.77, 0.77, 1.08, 2.14]}}}, "hydrogen's_vibrations_in_r²SCAN": {"moving_atoms_with_all_others_held": ["H251", "H252"], "harmonic_modes_per_cm": {"start": [323, 514, 621, 685, 1105, 3935], "top": ["844i", 576, 824, 951, 1101, 1174], "end": [644, 664, 753, 997, 1248, 1564], "H₂ in the gas": [4437]}, "zero_point_energy_to_add_eV": {"barrier": {"H": -0.159, "D": -0.112}, "top_over_H₂_in_the_gas": {"H": 0.01, "D": 0.01}, "reverse_barrier": {"H": -0.077, "D": -0.055}, "reaction_energy": {"H": -0.081, "D": -0.058}}}, "rates": {"about": "Estimates as (kT/h) exp(−barrier/kT), with any zero-point term above, and with no entropy or tunnelling. They are for atoms that already lie as at that end, so the supply of a reactant isn't in them. A barrier under 0.15 eV has none, nor has a path with no top between its ends, or an end that is held or that lies over a dip. The isotope ratio is from the harmonic partition functions of the modes above. An error of 0.1 eV is a factor of 18 at 125 °C, and of 6 at 400 °C.", "reverse at 125 °C": {"log10_per_second": {"HSE06": 2.6, "HISS": -0.8, "r²SCAN": 4.1, "r²SCAN+rVV10": 4.3, "RPBE": 7.7}, "spread_in_decades": 8.5, "rate_over_that_with_D_for_every_moving_H": 2.1}, "reverse at 400 °C": {"log10_per_second": {"HSE06": 7.1, "HISS": 5.0, "r²SCAN": 8.0, "r²SCAN+rVV10": 8.0, "RPBE": 10.1}, "spread_in_decades": 5.1, "rate_over_that_with_D_for_every_moving_H": 1.7}}, "electrons_in_HSE06": {"gap of amorphous In₂O₃, eV": 2.04, "start": {"iao_charges": {"H251": 0.07, "H252": 0.01, "In25": 1.14, "In33": 1.19, "Hf159": 1.51, "Hf152": 1.5}}, "top": {"iao_charges": {"H251": -0.23, "H252": -0.01, "In25": 0.89, "In33": 1.06, "Hf159": 1.51, "Hf152": 1.5}, "localised orbitals over the valence edge of amorphous In₂O₃": [{"eV": 2.03, "spin": "both", "filling": 1.0, "largest_shares": {"H251": 0.19, "H252": 0.17, "In25": 0.11, "O80": 0.07}}]}, "end": {"iao_charges": {"H251": -0.38, "H252": -0.21, "In25": 1.1, "In33": 1.14, "Hf159": 1.53, "Hf152": 1.52}, "localised orbitals over the valence edge of amorphous In₂O₃": [{"eV": 0.6, "spin": "both", "filling": 1.0, "largest_shares": {"H251": 0.31, "H252": 0.17, "O110": 0.06, "O175": 0.06}}, {"eV": 5.11, "spin": "both", "filling": 0.0, "largest_shares": {"In33": 0.08, "In25": 0.07, "H252": 0.06, "In6": 0.03}}]}}, "ends_in_HSE06": {"start": [{"atom": "H251", "bonds_angstrom": {"H252": 0.767}}, {"atom": "H252", "bonds_angstrom": {"H251": 0.767, "Hf152": 2.383}, "bond_angles_degrees": [83.5]}, {"atom": "In25", "bonds_angstrom": {"O53": 2.047, "O80": 2.052, "O63": 2.119, "O192": 2.123, "O77": 2.166}}, {"atom": "In33", "bonds_angstrom": {"O110": 2.062, "O189": 2.081, "O101": 2.125, "O92": 2.272, "O80": 2.29}}, {"atom": "Hf159", "bonds_angstrom": {"O178": 1.946, "O242": 2.037, "O175": 2.078, "O192": 2.109, "O221": 2.208, "O181": 2.218}}, {"atom": "Hf152", "bonds_angstrom": {"O100": 1.933, "O228": 2.037, "O65": 2.062, "O62": 2.084, "O184": 2.085, "H252": 2.383}}], "end": [{"atom": "H251", "bonds_angstrom": {"Hf152": 2.098, "Hf159": 2.137}, "bond_angles_degrees": [150.1]}, {"atom": "H252", "bonds_angstrom": {"In33": 1.872, "In25": 1.899}, "bond_angles_degrees": [149.7]}, {"atom": "In25", "bonds_angstrom": {"H252": 1.899, "O53": 2.12, "O63": 2.163, "O77": 2.188, "O192": 2.197, "O80": 2.207}}, {"atom": "In33", "bonds_angstrom": {"H252": 1.872, "O110": 2.04, "O189": 2.053, "O101": 2.124, "O92": 2.284}}, {"atom": "Hf159", "bonds_angstrom": {"O178": 2.03, "O242": 2.066, "O175": 2.078, "H251": 2.137, "O192": 2.14, "O221": 2.252, "O181": 2.283}}, {"atom": "Hf152", "bonds_angstrom": {"O100": 2.009, "O184": 2.057, "O65": 2.066, "O228": 2.067, "H251": 2.098, "O62": 2.12}}]}, "near_atoms_in_HSE06_angstrom": {"start": {"H252": [0.43, -0.31, -0.5], "H251": [0.96, 0.25, -0.55], "In25": [-0.08, 2.01, 0.91], "In33": [-1.85, -1.24, 1.26], "Hf159": [-0.71, 0.83, -2.39], "O184": [0.68, -2.25, 0.97], "Hf152": [2.33, -1.71, -0.18], "O242": [-2.05, -0.55, -1.7], "O192": [-0.24, 2.48, -1.15], "O77": [1.92, 1.98, 0.08], "O80": [-0.34, 0.31, 2.03], "O62": [3.0, -0.29, 1.19], "O110": [-2.96, 0.36, 0.58], "O175": [0.51, -0.71, -3.05], "In16": [1.6, -0.15, 2.71], "O228": [2.89, -0.75, -1.89], "O189": [-1.97, -2.93, 0.05], "O65": [1.4, -3.2, -1.26], "O63": [-1.98, 2.93, 1.09], "O221": [-2.55, 1.98, -1.96], "O181": [1.08, 1.8, -3.27], "O101": [-1.42, -2.09, 3.15], "Hf151": [1.76, 3.14, -1.63], "O53": [0.44, 3.6, 2.09], "O178": [-1.43, 1.38, -4.11], "In35": [0.64, -3.43, 2.93], "O100": [4.09, -2.51, -0.14], "In32": [-1.6, -0.46, 4.54], "O92": [-3.94, -2.0, 1.71], "In37": [0.68, 2.73, 4.15], "O241": [5.21, -0.06, -0.48], "In14": [2.21, 4.61, 1.59], "Hf167": [4.9, -1.75, -2.03], "In19": [-3.42, -3.0, 3.48]}, "top, those over 0.1 Å from the start": {"H252": [0.0, 0.0, 0.0], "H251": [0.61, -0.25, -0.83], "In25": [-0.18, 1.76, 1.0], "In33": [-1.87, -1.18, 1.06], "Hf159": [-0.7, 0.79, -2.27], "Hf152": [2.22, -1.57, -0.21], "O77": [1.93, 2.18, 0.23], "O80": [-0.11, 0.81, 3.07], "O110": [-3.19, 0.32, 0.62], "O175": [0.44, -0.7, -3.2], "In16": [1.74, -0.13, 2.86], "O65": [1.32, -3.1, -1.28], "O101": [-1.45, -1.95, 3.01], "O53": [0.36, 3.52, 2.08], "O100": [3.99, -2.43, -0.14], "In32": [-1.47, -0.34, 4.42], "O92": [-4.0, -2.07, 1.65], "In37": [0.63, 2.6, 4.13], "In14": [2.15, 4.44, 1.56]}, "end, those over 0.1 Å from the start": {"H252": [-0.75, 0.09, 0.68], "H251": [0.76, 0.01, -0.82], "In25": [-0.07, 1.84, 0.99], "In33": [-2.02, -1.23, 1.04], "Hf159": [-0.67, 0.76, -2.22], "O184": [0.79, -2.32, 1.07], "Hf152": [2.13, -1.47, -0.24], "O242": [-2.16, -0.57, -1.68], "O77": [1.95, 2.32, 0.31], "O80": [-0.02, 0.84, 2.96], "O62": [2.95, -0.15, 1.21], "O110": [-3.32, 0.28, 0.63], "O175": [0.42, -0.68, -3.24], "In16": [1.8, -0.16, 2.89], "O228": [2.9, -0.69, -1.99], "O65": [1.26, -3.01, -1.31], "O63": [-1.99, 2.82, 1.14], "O101": [-1.51, -1.91, 2.99], "O178": [-1.42, 1.41, -3.99], "In35": [0.81, -3.49, 2.91], "O100": [3.93, -2.36, -0.15], "In32": [-1.47, -0.35, 4.41], "O92": [-4.04, -2.13, 1.64], "In37": [0.64, 2.57, 4.13], "O241": [5.11, 0.0, -0.51], "In14": [2.18, 4.41, 1.55]}}, "other_routes_in_r²SCAN": ["Its top lies 0.00 eV over the given one's."], "run_times": ["r²SCAN relaxation in our DFT code (250 atoms): 114 s on 16 vCPUs (AMD EPYC).", "r²SCAN single point with a search for lower states in our DFT code, 5 runs (249 to 251 atoms): 163 to 210 s each on 32 vCPUs (AMD EPYC).", "sketches of the reaction's routes from a model of springs: 5 s on 2 vCPUs (AMD EPYC).", "searches for saddles and their ends with a learned potential, and not DFT (251 atoms): 25 s on one shared H100.", "r²SCAN single point in our DFT code, 4 runs (251 atoms): 69 to 198 s each on 16 vCPUs (AMD EPYC, Intel Xeon).", "r²SCAN relaxation of a reaction's end in our DFT code, 9 runs (249 to 251 atoms): 155 to 724 s each on 16 vCPUs (AMD EPYC, Intel Xeon).", "search of the reaction's routes with the learned potential PET-MAD (251 atoms): 829 s on 16 vCPUs (AMD EPYC).", "r²SCAN elastic band in our DFT code, 2 runs (251 atoms): 797 to 1,359 s each on 32 vCPUs (AMD EPYC, Intel Xeon).", "HSE06 relaxation in our DFT code (250 atoms): 29 s on one H200.", "HSE06 single point with a search for lower states in our DFT code, 5 runs (249 to 251 atoms): 55 to 59 s each on one H200.", "HSE06 relaxation of a reaction's end in our DFT code, 3 runs (249 to 251 atoms): 20 to 22 s each on one H200.", "HSE06 elastic band in our DFT code (251 atoms): 249 s on one H200.", "HISS single point with a search for lower states in our DFT code, 5 runs (249 to 251 atoms): 73 to 83 s each on one H200.", "RPBE single point with a search for lower states in our DFT code, 5 runs (249 to 251 atoms): 83 to 138 s each on 32 vCPUs (AMD EPYC).", "r²SCAN+rVV10 single point with a search for lower states in our DFT code, 5 runs (249 to 251 atoms): 108 to 160 s each on 32 vCPUs (AMD EPYC, Intel Xeon).", "r²SCAN displacements of hydrogen in our DFT code, 3 runs (251 atoms): 381 to 948 s each on 16 vCPUs (AMD EPYC, Intel Xeon)."]}